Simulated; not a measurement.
{"formula": "Ca3GaN3", "space_group": "Cmcm", "property": "relaxed structure and formation energy", "method": {"name": "r²SCAN", "program": "dft", "known_error": "On compounds other than oxides and halides in our tests, it missed measured formation enthalpies by 0.06 eV per atom and volumes by 1.6% on average. Its competing phases and elements may have used any of our builds. Put on one zero, their energies agreed within 0.13 meV per atom in nine of ten, but about one magnetic run in fifty ended in another state."}, "notes": ["A learned potential took the relaxation's first steps, and DFT finished it. No distortion of lower symmetry was looked for, except any that an order of spins or orbitals brings, so the crystal may be unstable against one.", "The hull is built from a list of measured and predicted phases of these elements, in the same method. Most of those were relaxed by a learned potential and then loosely by DFT, which in a few left the potential's cell as it was.", "A label such as Ca1 counts that element's sites, in the structure's order.", "The formation energy is relative to fcc Ca, α-Ga and N₂ molecules."], "values": {"formation_energy_eV_per_atom": -0.923, "energy_above_hull_meV_per_atom": 41, "cohesive_energy_eV_per_atom": 4.27, "band_gap_eV": 0.81, "gap_is_direct": true, "least_direct_gap_eV": 0.81, "density_g_per_cm3": 3.47, "volume_Å3_per_atom": 15.85, "magnetic_order": "none", "dimensions_of_bonding": 3, "is_polar": false, "nearest_neighbours_Å": {"Ga–N": 1.88, "Ca–N": 2.3}, "neighbours": {"Ca1": "5 N (1 at 2.30, 2 at 2.51 and 2 at 2.55 Å) [CaN₅ square pyramid]", "Ca2": "5 N at 2.32 to 2.68 Å [CaN₅ square pyramid]", "Ga": "3 N (2 at 1.88 and 1 at 1.95 Å) [GaN₃ trigonal plane]", "N1": "1 Ga at 1.95 Å and 5 Ca (1 at 2.30, 2 at 2.32 and 2 at 2.51 Å)", "N2": "1 Ga at 1.88 Å and 5 Ca (2 at 2.51, 2 at 2.55 and 1 at 2.68 Å)"}, "shortest_distances_of_other_pairs_Å": {"Ca–Ga": 3.03, "Ca–Ca": 3.26}, "lowest_mixture_of_other_formulas": [{"formula": "Ca6GaN5", "space_group": "P6_3/mcm", "share_of_atoms": 0.571, "formation_energy_eV_per_atom": -0.975, "structure_is_from": "the Materials Project"}, {"formula": "Ca3Ga2N4", "space_group": "C2/c", "share_of_atoms": 0.429, "formation_energy_eV_per_atom": -0.932, "structure_is_from": "the Materials Project"}], "energy_above_that_mixture_meV_per_atom": 33}, "structure": {"cell": {"a": 8.591, "b": 10.333, "c": 5}, "sites": [["Ca", "4c", 0, 0.1031, 0.25], ["Ca", "8g", 0.2305, 0.381, 0.25], ["Ga", "4c", 0, 0.6916, 0.25], ["N", "4c", 0, 0.8807, 0.25], ["N", "8g", 0.2047, 0.627, 0.25]], "relaxed_in": "r²SCAN", "before_relaxation": {"source": "a calculated one from the Open Quantum Materials Database", "space_group": "Cmcm", "cell": {"a": 8.579, "b": 10.331, "c": 5.007}, "sites": [["Ca", "4c", 0, 0.1038, 0.25], ["Ca", "8g", 0.2303, 0.3811, 0.25], ["Ga", "4c", 0, 0.6912, 0.25], ["N", "4c", 0, 0.8817, 0.25], ["N", "8g", 0.2063, 0.6266, 0.25]]}}, "notes_on_the_results": {"notes": ["Through its 5 N, Ca1 shares edges with 8 Ca, and corners with 4 Ca (Ca–N–Ca 84 to 172°) and 5 Ga. Through its 5 N, Ca2 shares edges with 7 Ca and 1 Ga, and corners with 6 Ca (Ca–N–Ca 84 to 180°) and 3 Ga. Through its 3 N, Ga shares edges with 2 Ca, and corners with 11 Ca.", "The crystal lies 41 meV per atom above another structure of this formula, one from the Materials Project in space group P6_3/m. That structure has a formation energy of −0.964 eV per atom and 16.0 Å³ per atom, and is listed with 14 atoms in its primitive cell. On its own mesh of k-points, that structure's gap is 1.3 eV in r²SCAN.", "No moments survive from a start with parallel spins.", "The band gap is direct, at Γ.", "At its size, the gap in r²SCAN is typically 20 to 40% too narrow, by our tests, and can be under half the real one."]}, "run_times": {"relaxation_and_ground_state": ["The learned potential PET-MAD, first guess at the structure, which DFT may not use (14 atoms): 13 s on 4 vCPUs (AMD EPYC).", "r²SCAN single point, 2 runs (14 atoms): 14 s (48 k-points, spin-polarised) and 14 s (192 k-points) on 4 vCPUs (AMD EPYC).", "r²SCAN relaxation (14 atoms, 90 k-points, 5 steps): 10 s on 16 vCPUs (AMD EPYC).", "r²SCAN single point with band energies (14 atoms, 90 k-points, bands at 97 k-points): 13 s on 16 vCPUs (AMD EPYC).", "r²SCAN single point with band energies (14 atoms, 90 k-points, bands at 4 k-points): 8 s on 4 vCPUs (AMD EPYC).", "Together these used 9.4 vCPU-minutes."]}}